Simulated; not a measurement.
{"formula": "Mg3RhIn3", "space_group": "C2/m", "property": "relaxed structure and formation energy", "method": {"name": "r²SCAN", "program": "dft", "known_error": "On alloys and other crystals with few anions or none in our tests, it missed measured formation enthalpies by 0.05 eV per atom and volumes by 1.5% on average. Its competing phases and elements may have used any of our builds. Put on one zero, their energies agreed within 0.13 meV per atom in nine of ten, but about one magnetic run in fifty ended in another state."}, "notes": ["The hull is built from a list of measured and predicted phases of these elements, in the same method. Most of those were relaxed by a learned potential and then loosely by DFT, which in a few left the potential's cell as it was.", "In our tests the cohesive energies of 22 transition metals missed by 0.4 eV per atom on average, and a compound carries its elements' errors in proportion.", "The states at the Fermi level are averaged over about 0.1 eV.", "A label such as Mg1 counts that element's sites, in the structure's order.", "The formation energy is relative to hcp Mg, fcc Rh and tetragonal In."], "structure": {"cell": {"a": 10.934, "b": 3.337, "c": 16.727, "beta": 105.38}, "sites": [["Mg", "4i", -0.0007, 0, 0.373], ["Mg", "4i", 0.1314, 0, 0.9259], ["Mg", "4i", 0.2519, 0, 0.2535], ["Rh", "4i", 0.3008, 0, 0.6352], ["In", "4i", 0.3533, 0, 0.4747], ["In", "4i", 0.3889, 0, 0.9211], ["In", "4i", 0.4948, 0, 0.7763]], "relaxed_in": "r²SCAN", "before_relaxation": {"source": "a guess, made by putting other elements into a known structure and scaling its cell", "space_group": "C2/m", "cell": {"a": 11, "b": 3.785, "c": 15.073, "beta": 106.64}, "sites": [["Mg", "4i", 0.0166, 0, 0.3901], ["Mg", "4i", 0.1173, 0, 0.9203], ["Mg", "4i", 0.2446, 0, 0.2478], ["Rh", "4i", 0.2909, 0, 0.6221], ["In", "4i", 0.3206, 0, 0.4625], ["In", "4i", 0.3951, 0, 0.9204], ["In", "4i", 0.473, 0, 0.7632]]}}, "values": {"formation_energy_eV_per_atom": -0.261, "energy_above_hull_meV_per_atom": 47, "cohesive_energy_eV_per_atom": 2.8, "band_gap_eV": 0.0, "states_at_fermi_level_per_eV_per_atom": 0.31, "unenhanced_sommerfeld_coefficient_mJ_per_K2_per_mol_of_atoms": 0.73, "density_g_per_cm3": 5.87, "volume_Å3_per_atom": 21.01, "magnetic_order": "none", "dimensions_of_bonding": 3, "is_polar": false, "nearest_neighbours_Å": {"Mg–Rh": 2.67, "Rh–In": 2.71, "Mg–In": 2.84}, "neighbours": {"Mg1": "3 Rh (2 at 2.78 and 1 at 3.25 Å), 6 In (2 at 3.02 and 4 at 3.11 Å) and 4 Mg (2 at 3.34 and 2 at 3.35 Å)", "Mg2": "7 In at 2.84 to 3.12 Å and 4 Mg (2 at 3.34 and 2 at 3.50 Å)", "Mg3": "2 Rh at 2.67 Å (77° apart), 5 In (1 at 2.94, 2 at 3.10 and 2 at 3.36 Å) and 4 Mg (2 at 3.34 and 2 at 3.35 Å)", "Rh": "5 Mg (2 at 2.67, 2 at 2.78 and 1 at 3.25 Å) and 4 In (2 at 2.71, 1 at 2.72 and 1 at 2.89 Å)", "In1": "3 Rh (2 at 2.71 and 1 at 2.89 Å), 5 In (1 at 3.09, 2 at 3.10 and 2 at 3.34 Å) and 4 Mg at 3.11 Å", "In2": "7 Mg at 2.84 to 3.36 Å and 4 In (1 at 2.95, 1 at 3.08 and 2 at 3.34 Å)", "In3": "1 Rh at 2.72 Å, 7 Mg at 2.94 to 3.10 Å and 3 In (1 at 2.95 and 2 at 3.34 Å)"}, "shortest_distances_of_other_pairs_Å": {"Rh–Rh": 3.34}, "lowest_mixture_of_other_formulas": [{"formula": "Mg2RhIn3", "space_group": "Pmma", "share_of_atoms": 0.571, "formation_energy_eV_per_atom": -0.337, "structure_is_by_analogy": true}, {"formula": "Mg3RhIn", "space_group": "Cmcm", "share_of_atoms": 0.238, "formation_energy_eV_per_atom": -0.377, "structure_is_by_analogy": true}, {"formula": "MgIn", "space_group": "P4/mmm", "share_of_atoms": 0.191, "formation_energy_eV_per_atom": -0.136, "structure_is_from": "the Materials Project"}], "energy_above_that_mixture_meV_per_atom": 47}, "notes_on_the_results": {"notes": ["DFT reaches this structure both by itself and after a learned potential has taken the relaxation's first steps. No distortion of lower symmetry was looked for, except any that an order of spins or orbitals brings, so the crystal may be unstable against one.", "Another structure of this formula, one from Alexandria in space group P6_3/mmc, lies 5 meV per atom below the crystal, which counts as a tie, and has nearly the same volume.", "No lower state came from starting with parallel or opposed spins."]}, "run_times": {"relaxation_and_ground_state": ["The learned potential PET-MAD, first guess at the structure, which DFT may not use (14 atoms): 9 s on 4 vCPUs (AMD EPYC).", "r²SCAN single point, 2 runs (14 atoms, spin-polarised): 21 s (36 k-points) and 26 s (40 k-points) on 4 vCPUs (Intel Xeon).", "r²SCAN single point, 10 runs: from 6 s (14 atoms, 144 k-points, light settings) to 37 s (28 atoms, 72 k-points, spin-polarised, light settings) on 16 vCPUs (Intel Xeon), summing to 3.5 min.", "r²SCAN relaxation, 3 runs (14 atoms): from 15 s (60 k-points, 2 steps) to 20 s (144 k-points, 5 steps) on 16 vCPUs (Intel Xeon), summing to 52 s.", "r²SCAN single point with band energies (14 atoms, 144 k-points, bands at 203 k-points): 34 s on 16 vCPUs (Intel Xeon).", "Together these used 83 vCPU-minutes."]}}